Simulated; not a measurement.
{"material": "amorphous SiO₂/largely crystalline HfO₂ with an oxide layer of 50% In and 50% Li", "family": "dipole layers between amorphous silica and largely crystalline hafnia", "design": {"dopant": "Li", "codopant": "In", "share": 50}, "added_cations_1e14_per_cm2": {"In": 3.63, "Li": 3.63}, "method": "Learned potentials made this structure. NEP89 quenched the two films, and PET-MAD relaxed them, and then, with every mass set to 25 u, melted the middle of the stack at 5000 K, held it at 3200 K for 4.5 ps, cooled it to 1400 K in 9 ps and then to 100 K, and relaxed it. r²SCAN at 500 eV (PAW, Γ point, dipole correction) then relaxed it for up to 12 steps, towards 0.12 eV/Å. Atoms tagged 0 stayed where the potentials put them, and those tagged 2 moved as one body. The undoped stacks' and crystalline oxides' values were calculated beforehand in the DFT code, with the same PAW files. A threshold shift is the vacuum step of a blank, which is the same stack with a layer of HfO₂, less this stack's.", "check_against_measurements": "This method missed its check: for six elements, differences between mean shifts were 0.32 V off, where 0.25 was allowed and predicting no change gives 0.44. That supports a large change's direction, and not its size. The other quantities are unchecked. No measured shift was compared for In. No measured shift was compared for Li.", "limits": "There is no silicon channel, gate metal or fixed charge, and the layer was put at the interface by hand. The potentials have no explicit long-range electrostatics. PET-MAD's energies favour large dipoles more than r²SCAN's do, so it probably exaggerates differences between layers. The slab's free faces can set its gap. The melt's height is fixed by an assumed volume for each oxide, which the added thickness mostly repeats.", "note": "This is one small glass. Its step scatters from glass to glass by 0.6 to 1.2 V, depending on the layer, so only the mean of many is a prediction. A state's shares are as the DFT code divides it among the atoms, and another division would give other shares.", "zero_of_the_shifts": "The blank only adds HfO₂ to HfO₂, which should shift nothing, yet its vacuum step lies 0.26 ± 0.05 V from that of the stack with no layer, for an unknown cause. So the zero of these shifts is unsure by about that much, and those from the blank were mostly more negative than the measured ones.", "threshold_shift_of_all_cells_V": {"mean": -0.662, "standard_error": 0.074, "cells": 127, "mean_from_the_stack_with_no_layer": -0.394}, "r2SCAN": {"vacuum_step_hafnia_less_silica_eV": -0.163, "slab_gap_eV": 3.785, "highest_filled_state_shares": {"O": 0.95, "Si": 0.0, "Hf": 0.05, "Li": 0.0, "In": 0.0}, "lowest_empty_state_shares": {"O": 0.59, "Si": 0.09, "Hf": 0.05, "Li": 0.03, "In": 0.24}, "threshold_shift_V": -1.678, "largest_force_left_eV_per_angstrom": 0.116, "dopants": {"In": {"effective_coordination_number": 4.9, "oxygen_bond_angstrom": 2.119, "share_of_its_oxygens_on_Si": 0.6, "share_of_its_oxygens_on_Hf": 0.55}, "Li": {"effective_coordination_number": 3.33, "oxygen_bond_angstrom": 1.983, "share_of_its_oxygens_on_Si": 0.92, "share_of_its_oxygens_on_Hf": 0.23}}, "Si_O_Si_bridges": 39, "oxygens_on_one_Si": 18, "O_O_bonds": 0}, "structure_from_the_learned_potentials": {"cell_angstrom": [10.5, 10.5, 29.0], "elements": "O Si O Si O O Si Si O Si O Si O O O O Si O O O O Si Si O O O Si O O O O O Si O O O O Si O O O O Si O O Si Si Si O O O Si O O Si O O O O O O Si Si O O O O O Si Si Si Si O Hf O O Hf O O O Hf Hf O O O Hf O Hf O Hf O O Hf O O O O Hf O O O O O Hf Hf O O Hf Hf O O Hf Hf O Hf O O Hf O O O O O O O O Hf O Hf O Hf O O O O O O Hf O O O Hf Hf Hf O Li In O Li O In O Li In Li O O O In O", "tags": "0011100001111100010101111001100101010111011010111111001101100000000000111122222221121211112122221211111121212222222221211112222111221212111121111111111111111111", "positions_angstrom": [[10.264, 2.8, 5.737], [2.263, 7.018, 7.281], [7.347, 4.632, 12.198], [8.171, 2.246, 16.151], [3.733, 6.854, 11.309], [3.798, 2.827, 8.526], [10.419, 5.594, 7.776], [8.931, 3.667, 6.245], [3.517, 6.931, 6.278], [4.91, 7.922, 11.795], [4.361, 0.97, 10.352], [4.104, 2.558, 10.13], [8.896, 1.034, 12.684], [4.844, 8.906, 10.54], [2.628, 7.058, 8.861], [5.298, 7.05, 8.102], [6.586, 6.3, 8.694], [8.361, 0.803, 15.336], [7.691, 7.498, 8.759], [8.718, 6.592, 10.959], [1.378, 5.684, 7.098], [9.348, 0.317, 14.146], [5.94, 3.727, 12.263], [9.281, 2.391, 10.256], [0.407, 0.472, 11.139], [4.754, 1.205, 6.585], [3.985, 2.627, 6.922], [6.826, 10.48, 11.082], [3.062, 1.13, 14.461], [5.816, 10.239, 8.555], [1.142, 0.468, 6.367], [4.355, 8.563, 13.14], [9.658, 3.0, 8.807], [5.428, 3.306, 10.745], [2.437, 2.69, 6.373], [5.758, 10.384, 14.379], [10.167, 6.987, 8.553], [7.245, 6.058, 11.451], [1.557, 5.77, 10.985], [6.123, 2.41, 13.147], [7.506, 3.908, 5.459], [1.57, 8.486, 10.866], [5.547, 10.337, 10.167], [3.308, 9.922, 7.677], [0.238, 2.921, 12.373], [5.055, 7.336, 6.515], [0.566, 9.617, 10.26], [9.051, 7.494, 9.631], [6.349, 5.725, 10.145], [9.4, 9.883, 18.031], [9.549, 8.933, 10.219], [2.68, 4.33, 15.437], [1.452, 8.335, 6.773], [1.031, 9.946, 8.773], [2.316, 7.091, 10.447], [2.812, 3.136, 10.941], [5.306, 8.948, 6.291], [1.203, 3.794, 16.015], [6.403, 7.296, 12.112], [5.923, 6.235, 5.649], [10.247, 4.506, 8.959], [1.723, 9.815, 7.352], [6.281, 4.722, 6.22], [6.855, 5.044, 7.71], [4.933, 3.802, 6.292], [8.547, 2.899, 7.628], [9.44, 5.187, 6.555], [0.447, 2.175, 8.222], [0.943, 2.064, 6.652], [4.836, 10.209, 7.249], [4.929, 9.028, 14.599], [9.944, 1.734, 11.623], [9.65, 5.355, 17.7], [9.469, 0.947, 19.238], [0.624, 6.328, 23.477], [0.619, 8.769, 23.539], [9.374, 2.381, 23.116], [2.37, 6.377, 21.519], [4.12, 6.326, 23.476], [2.371, 1.129, 21.535], [2.37, 7.623, 23.108], [5.186, 3.492, 17.578], [6.386, 2.797, 18.943], [9.37, 9.102, 21.726], [5.39, 5.473, 17.572], [5.873, 2.381, 23.116], [8.838, 3.35, 15.218], [5.752, 0.986, 19.34], [9.998, 6.113, 14.256], [2.275, 6.22, 19.379], [5.868, 6.381, 21.518], [8.935, 2.161, 17.616], [0.623, 4.964, 22.001], [2.371, 3.847, 21.719], [7.622, 8.769, 23.541], [0.622, 3.526, 23.535], [7.626, 0.107, 19.85], [9.371, 7.625, 23.109], [6.512, 2.559, 16.226], [4.176, 5.558, 19.921], [7.81, 7.674, 19.37], [3.935, 3.346, 15.852], [5.6, 7.926, 18.196], [9.325, 6.313, 19.398], [4.121, 10.216, 22.017], [1.975, 0.239, 17.484], [9.374, 6.377, 21.522], [0.502, 3.958, 17.961], [7.622, 10.217, 22.019], [5.873, 3.852, 21.722], [7.622, 1.084, 23.494], [2.372, 2.379, 23.117], [0.621, 10.216, 22.018], [9.375, 3.847, 21.717], [7.625, 4.963, 21.998], [0.625, 1.082, 23.493], [4.119, 8.768, 23.537], [2.405, 1.118, 19.334], [4.122, 1.082, 23.492], [4.024, 10.47, 19.917], [0.535, 5.015, 19.899], [3.922, 2.196, 18.548], [2.783, 7.647, 18.034], [5.872, 9.106, 21.729], [7.625, 3.526, 23.532], [5.872, 1.133, 21.535], [5.87, 7.624, 23.108], [2.314, 4.737, 18.089], [7.449, 9.036, 17.911], [0.669, 2.292, 19.108], [4.121, 4.963, 22.0], [2.37, 9.102, 21.726], [7.612, 5.182, 19.881], [9.372, 1.128, 21.536], [0.506, 7.468, 19.364], [7.62, 6.329, 23.472], [3.573, 9.076, 15.569], [1.998, 10.376, 15.525], [0.71, 10.372, 19.864], [8.267, 7.934, 16.477], [4.121, 3.524, 23.533], [9.619, 7.79, 15.121], [4.304, 7.165, 16.716], [6.028, 6.358, 19.395], [3.171, 5.842, 15.658], [6.741, 0.743, 12.752], [3.065, 4.861, 12.158], [0.401, 0.633, 14.444], [1.04, 4.011, 10.587], [2.16, 4.1, 13.856], [10.394, 4.138, 14.228], [5.645, 7.8, 15.353], [1.923, 2.098, 13.264], [0.891, 8.957, 18.08], [8.271, 9.539, 11.749], [9.105, 9.238, 13.795], [4.891, 4.737, 12.938], [0.717, 8.688, 15.922], [5.017, 1.789, 14.775], [6.191, 0.059, 17.668]]}, "structure_after_r2SCAN": {"cell_angstrom": [10.5, 10.5, 29.0], "elements": "O Si O Si O O Si Si O Si O Si O O O O Si O O O O Si Si O O O Si O O O O O Si O O O O Si O O O O Si O O Si Si Si O O O Si O O Si O O O O O O Si Si O O O O O Si Si Si Si O Hf O O Hf O O O Hf Hf O O O Hf O Hf O Hf O O Hf O O O O Hf O O O O O Hf Hf O O Hf Hf O O Hf Hf O Hf O O Hf O O O O O O O O Hf O Hf O Hf O O O O O O Hf O O O Hf Hf Hf O Li In O Li O In O Li In Li O O O In O", "tags": "0011100001111100010101111001100101010111011010111111001101100000000000111122222221121211112122221211111121212222222221211112222111221212111121111111111111111111", "positions_angstrom": [[10.264, 2.8, 5.737], [2.263, 7.018, 7.281], [7.369, 4.619, 12.168], [8.144, 2.332, 16.034], [3.733, 6.854, 11.285], [3.798, 2.827, 8.526], [10.419, 5.594, 7.776], [8.931, 3.667, 6.245], [3.517, 6.931, 6.278], [4.906, 7.924, 11.755], [4.364, 0.966, 10.352], [4.116, 2.557, 10.127], [8.869, 1.092, 12.631], [4.856, 8.885, 10.482], [2.628, 7.058, 8.861], [5.298, 7.05, 8.102], [6.586, 6.3, 8.694], [8.345, 0.866, 15.263], [7.691, 7.498, 8.759], [8.708, 6.592, 10.95], [1.378, 5.684, 7.098], [9.333, 0.375, 14.083], [5.954, 3.729, 12.237], [9.252, 2.368, 10.225], [0.403, 0.473, 11.128], [4.754, 1.205, 6.585], [3.985, 2.627, 6.922], [6.823, 10.467, 11.072], [3.067, 1.129, 14.374], [5.816, 10.239, 8.555], [1.142, 0.468, 6.367], [4.325, 8.629, 13.053], [9.658, 3.0, 8.807], [5.453, 3.3, 10.713], [2.437, 2.69, 6.373], [5.753, 10.401, 14.319], [10.167, 6.987, 8.553], [7.237, 6.056, 11.452], [1.548, 5.773, 10.975], [6.103, 2.411, 13.116], [7.506, 3.908, 5.459], [1.574, 8.492, 10.868], [5.542, 10.332, 10.161], [3.308, 9.922, 7.677], [0.247, 2.951, 12.283], [5.055, 7.336, 6.515], [0.565, 9.616, 10.258], [9.05, 7.494, 9.631], [6.34, 5.732, 10.142], [9.363, 9.929, 17.848], [9.551, 8.933, 10.209], [2.624, 4.332, 15.394], [1.452, 8.335, 6.773], [1.031, 9.946, 8.773], [2.308, 7.09, 10.446], [2.836, 3.143, 10.936], [5.306, 8.948, 6.291], [1.124, 3.765, 15.892], [6.388, 7.292, 12.104], [5.923, 6.235, 5.649], [10.247, 4.506, 8.959], [1.723, 9.815, 7.352], [6.281, 4.722, 6.22], [6.855, 5.044, 7.71], [4.933, 3.802, 6.292], [8.547, 2.899, 7.628], [9.44, 5.187, 6.555], [0.447, 2.175, 8.222], [0.943, 2.064, 6.652], [4.836, 10.209, 7.249], [4.918, 9.052, 14.516], [9.942, 1.747, 11.587], [9.567, 5.328, 17.523], [9.43, 0.952, 19.094], [0.557, 6.288, 23.302], [0.552, 8.73, 23.364], [9.306, 2.342, 22.941], [2.303, 6.337, 21.344], [4.052, 6.287, 23.301], [2.304, 1.09, 21.36], [2.303, 7.583, 22.933], [5.134, 3.538, 17.516], [6.349, 2.785, 18.823], [9.303, 9.062, 21.55], [5.373, 5.512, 17.43], [5.806, 2.342, 22.941], [8.77, 3.415, 15.048], [5.686, 0.969, 19.173], [9.993, 6.167, 14.071], [2.22, 6.157, 19.196], [5.8, 6.341, 21.343], [8.966, 2.271, 17.475], [0.556, 4.925, 21.825], [2.304, 3.808, 21.544], [7.555, 8.73, 23.366], [0.554, 3.487, 23.36], [7.563, 0.065, 19.656], [9.304, 7.586, 22.934], [6.491, 2.625, 16.149], [4.124, 5.481, 19.727], [7.773, 7.673, 19.19], [3.889, 3.357, 15.796], [5.547, 7.97, 18.066], [9.258, 6.292, 19.22], [4.054, 10.177, 21.842], [1.956, 0.245, 17.345], [9.307, 6.338, 21.347], [0.381, 3.907, 17.823], [7.555, 10.178, 21.844], [5.806, 3.813, 21.546], [7.555, 1.045, 23.318], [2.304, 2.34, 22.942], [0.554, 10.177, 21.842], [9.308, 3.808, 21.542], [7.557, 4.924, 21.823], [0.557, 1.043, 23.318], [4.052, 8.728, 23.362], [2.364, 1.114, 19.2], [4.055, 1.042, 23.317], [3.961, 10.434, 19.742], [0.457, 4.974, 19.716], [3.875, 2.204, 18.448], [2.741, 7.612, 17.898], [5.805, 9.066, 21.554], [7.558, 3.487, 23.356], [5.805, 1.094, 21.36], [5.803, 7.584, 22.933], [2.228, 4.681, 17.906], [7.406, 9.07, 17.766], [0.618, 2.266, 19.002], [4.054, 4.924, 21.825], [2.303, 9.063, 21.551], [7.54, 5.174, 19.702], [9.305, 1.089, 21.361], [0.446, 7.427, 19.171], [7.552, 6.29, 23.296], [3.565, 9.084, 15.485], [1.983, 10.376, 15.409], [0.651, 10.341, 19.695], [8.25, 7.96, 16.341], [4.053, 3.485, 23.358], [9.586, 7.815, 14.979], [4.284, 7.178, 16.594], [5.985, 6.39, 19.25], [3.117, 5.852, 15.556], [6.716, 0.741, 12.739], [3.088, 4.871, 12.146], [0.39, 0.692, 14.346], [1.047, 4.0, 10.637], [2.149, 4.105, 13.795], [10.369, 4.185, 14.112], [5.632, 7.796, 15.213], [1.902, 2.104, 13.23], [0.842, 8.952, 17.934], [8.288, 9.569, 11.753], [9.078, 9.302, 13.696], [4.928, 4.774, 12.887], [0.686, 8.703, 15.765], [5.005, 1.794, 14.756], [6.129, 0.084, 17.479]]}, "run_times": ["melt and quench of 2 cells with the learned potential PET-MAD, 64 runs (160 atoms): 4,083 to 8,524 s each on 4 vCPUs (AMD EPYC).", "r²SCAN relaxation, 127 runs (160 atoms): 105 to 904 s each on 16 vCPUs (AMD EPYC, Intel Xeon).", "HSE06 single point, 4 runs (160 atoms): 442 to 1,433 s each on 16 vCPUs (AMD EPYC, Intel Xeon)."]}